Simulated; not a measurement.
{"formula": "VPO4", "space_group": "Pnma", "property": "dielectric response", "method": {"name": "r²SCAN+U (U = 1 eV on V) finite displacements for the vibrations and the Born charges, by forces and Berry phases, and HSE06 perturbation theory for the electronic permittivity, at 0 K, in its magnetic order", "program": "dft", "known_error": "In our tests of this method on magnetic insulators in which HSE06 gave a value, most of them with a U, the electronic permittivity was typically 5% from the measured one (12 crystals, whose mean errors reached 10%), and the static one typically 7% (15, many measured at room temperature, whose mean errors reached 21%)."}, "notes": ["Perturbation theory here doesn't take r²SCAN with spin, so the electronic permittivity is HSE06's, on the same structure.", "The indices and the reflectance, at normal incidence, hold well below the gap and above the vibrations, and the polarisability is by Clausius and Mossotti's relation. A single permittivity is a mean over directions, and the single index and the reflectance follow from the mean electronic permittivity. The principal indices are listed lowest first, and the birefringence is their spread.", "Tensors have x along a and y in the plane of a and b, and a Born tensor is that of the atom at its site's listed position, with a row for each direction of the field. An element's sites are numbered in the structure's order.", "The listed frequencies are harmonic, at Γ and transverse, with each degenerate set given once. Stability away from Γ wasn't calculated.", "The remaining notes are on the crystal's structure and ground state.", "In our tests on oxides, the gap in r²SCAN with a U missed measured ones by 0.5 eV on average, and was about as often too wide as too narrow.", "r²SCAN+U can choose the wrong magnetic order, or give one to a crystal that really has none."], "caution": "Some of these results are doubtful; see the notes after them.", "structure": {"cell": {"a": 9.925, "b": 5.793, "c": 4.873}, "sites": [["V", "4c", 0.2321, 0.25, 0.0227], ["P", "4c", 0.4041, 0.25, 0.5899], ["O", "4c", 0.0538, 0.25, 0.8552], ["O", "4c", 0.3762, 0.25, 0.2855], ["O", "8d", 0.1692, 0.5451, 0.2396]], "relaxed_in": "r²SCAN+U (U = 1 eV on V)", "starting_structure": "a calculated one from the Alexandria database"}, "values": {"static_permittivity": 7.73, "electronic_permittivity": 3.28, "ionic_permittivity": 4.45, "refractive_index": 1.81, "principal_refractive_indices": [1.75, 1.826, 1.856], "birefringence": 0.106, "reflectance_below_the_gap": 0.083, "electronic_polarisability_Å3_per_formula_unit": 7.22, "static_permittivity_tensor": [[7.96, 0, 0], [0, 8.02, 0], [0, 0, 7.21]], "electronic_permittivity_tensor": [[3.45, 0, 0], [0, 3.06, 0], [0, 0, 3.33]], "born_charges_e": [{"site": "V", "mean": 3.63, "tensor": [[3.9, 0, 0.46], [0, 3.3, 0], [0.15, 0, 3.68]]}, {"site": "P", "mean": 4.01, "tensor": [[4.93, 0, 0.46], [0, 3.08, 0], [-0.45, 0, 4.02]]}, {"site": "O1", "mean": -2.01, "tensor": [[-3.88, 0, -0.3], [0, -1.02, 0], [-0.28, 0, -1.15]]}, {"site": "O2", "mean": -1.9, "tensor": [[-1.89, 0, -1.15], [0, -0.95, 0], [-1.0, 0, -2.87]]}, {"site": "O3", "mean": -1.86, "tensor": [[-1.53, 0.29, -0.41], [0.3, -2.21, -0.34], [-0.56, -0.3, -1.85]]}], "infrared_active_frequencies_cm-1": [171, 204, 207, 261, 294, 303, 307, 309, 316, 390, 396, 401, 508, 521, 531, 567, 595, 649, 678, 885, 939, 948, 1095, 1105, 1118, 1258], "permittivity_that_each_adds": [0.04, 0.04, 1.02, 0.01, 0.04, 0.45, 0.01, 0.0, 0.15, 0.05, 0.22, 0.97, 0.17, 0.23, 0.02, 0.0, 0.0, 0.12, 0.09, 0.24, 0.05, 0.01, 0.2, 0.3, 0.01, 0.01], "other_optical_frequencies_cm-1": [74, 103, 114, 116, 134, 163, 180, 181, 203, 208, 232, 237, 260, 268, 284, 320, 321, 339, 351, 360, 373, 376, 386, 390, 396, 490, 495, 512, 528, 560, 586, 593, 652, 702, 885, 910, 921, 947, 962, 1092, 1094, 1097, 1147], "highest_polar_longitudinal_frequency_cm-1": 1274}, "ground_state": {"method": "r²SCAN+U", "program": "dft", "energy_above_hull_meV_per_atom": 38, "magnetic_order": "antiferromagnetic"}, "notes_on_the_results": {"notes": ["Of the 4.45 that the ions add to the mean permittivity, 1.02 comes from the vibration at 207 cm⁻¹ (kinetic energy 51% V and 43% O), 0.97 from that at 401 cm⁻¹ (54% V and 44% O) and 0.45 from that at 303 cm⁻¹ (64% V and 29% O). The polar vibrations' mean frequency, weighted by what each adds and taken over inverse squares, is 324 cm⁻¹.", "The lowest optical vibration's kinetic energy is 47% O, 32% V and 22% P, and the highest one's 61% O and 39% P.", "Where the gap without exact exchange is narrow or closed, as it is here, HSE06's electronic permittivity can be far off.", "The structure's symmetry forbids piezoelectricity.", "For comparison, the crystal was relaxed again and calculated wholly in PBEsol, with a U of 2.4 eV on V. Its volume there is 0.2% smaller. Its gap on the k-mesh is then 1.40 eV. That gives a mean electronic permittivity of 3.89 and a static one of 8.58, with the lowest vibration at 72 cm⁻¹. That relaxation, and any run in PBEsol with phonons or Berry phases, count in this record's times, but not in its values.", "The remaining notes are on the crystal's structure and ground state.", "The crystal lies 38 meV per atom above another structure of this formula, a measured one (COD 8103857) in space group Cmcm."]}, "run_times": {"this_property": ["r²SCAN+U finite-difference Γ-point phonons with their ground state (24 atoms, 80 k-points, spin-polarised): 30 min on 16 vCPUs (Intel Xeon).", "r²SCAN+U single point with Berry-phase polarisation, 23 runs (24 atoms, 224 k-points, spin-polarised): 31 s to 3.0 min each on 16 vCPUs, summing to 41 min.", "HSE06 single point (24 atoms, 36 k-points, spin-polarised): 5.9 min on 16 vCPUs (Intel Xeon).", "HSE06 DFPT permittivity and Born charges with their ground state (24 atoms, 36 k-points, further k-points of its own for the field's response, spin-polarised): 8.5 min on 32 vCPUs (Intel Xeon).", "PBEsol+U single point, 4 runs (24 atoms, spin-polarised): from 16 s (16 k-points, light settings) to 36 s (36 k-points) on 4 vCPUs (Intel Xeon), summing to 1.8 min.", "PBEsol+U single point (24 atoms, 144 k-points, spin-polarised): 27 s on 16 vCPUs (Intel Xeon).", "PBEsol+U search for the lowest filling of the orbitals, 2 runs (24 atoms, 12 k-points, spin-polarised, light settings): 28 to 64 s each on 4 vCPUs (Intel Xeon).", "PBEsol+U relaxation (24 atoms, 36 k-points, spin-polarised, 6 steps): 18 s on 16 vCPUs (Intel Xeon).", "PBEsol+U single point with band energies, 3 runs (24 atoms, 144 k-points, spin-polarised): from 31 s (bands at 20 k-points) to 48 s (bands at 74 k-points) on 16 vCPUs (Intel Xeon), summing to 1.9 min.", "PBEsol+U DFPT Γ-point phonons, permittivity and Born charges with their ground state (24 atoms, 80 k-points, further k-points of its own for the field's response, spin-polarised): 11 min on 16 vCPUs (Intel Xeon).", "Together these used 29 vCPU-hours."]}}